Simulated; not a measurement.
{"material": "amorphous SiO₂/largely crystalline HfO₂ with an oxide layer of 75% Pa and 25% V", "family": "dipole layers between amorphous silica and largely crystalline hafnia", "design": {"dopant": "V", "codopant": "Pa", "share": 75}, "added_cations_1e14_per_cm2": {"Pa": 5.44, "V": 1.81}, "method": "Learned potentials made this structure. NEP89 quenched the two films, and PET-MAD relaxed them, and then, with every mass set to 25 u, melted the middle of the stack at 5000 K, held it at 3200 K for 4.5 ps, cooled it to 1400 K in 9 ps and then to 100 K, and relaxed it. r²SCAN at 500 eV (PAW, Γ point, dipole correction) then relaxed it for up to 12 steps, towards 0.12 eV/Å. Atoms tagged 0 stayed where the potentials put them, and those tagged 2 moved as one body. The undoped stacks' and crystalline oxides' values were calculated beforehand in the DFT code, with the same PAW files. A threshold shift is the vacuum step of a blank, which is the same stack with a layer of HfO₂, less this stack's.", "check_against_measurements": "This method missed its check: for six elements, differences between mean shifts were 0.32 V off, where 0.25 was allowed and predicting no change gives 0.44. That supports a large change's direction, and not its size. The other quantities are unchecked. No measured shift was compared for Pa. No measured shift was compared for V.", "limits": "There is no silicon channel, gate metal or fixed charge, and the layer was put at the interface by hand. The potentials have no explicit long-range electrostatics. PET-MAD's energies favour large dipoles more than r²SCAN's do, so it probably exaggerates differences between layers. The slab's free faces can set its gap. The melt's height is fixed by an assumed volume for each oxide, which the added thickness mostly repeats.", "note": "This is one small glass. Its step scatters from glass to glass by 0.6 to 1.2 V, depending on the layer, so only the mean of many is a prediction. A state's shares are as the DFT code divides it among the atoms, and another division would give other shares.", "zero_of_the_shifts": "The blank only adds HfO₂ to HfO₂, which should shift nothing, yet its vacuum step lies 0.26 ± 0.05 V from that of the stack with no layer, for an unknown cause. So the zero of these shifts is unsure by about that much, and those from the blank were mostly more negative than the measured ones.", "threshold_shift_of_all_cells_V": {"mean": -0.267, "standard_error": 0.06, "cells": 127, "mean_from_the_stack_with_no_layer": -0.001}, "r2SCAN": {"vacuum_step_hafnia_less_silica_eV": -0.454, "slab_gap_eV": 2.27, "highest_filled_state_shares": {"Si": 0.0, "O": 0.95, "Hf": 0.05, "Pa": 0.0, "V": 0.0}, "lowest_empty_state_shares": {"Si": 0.0, "O": 0.21, "Hf": 0.02, "Pa": 0.3, "V": 0.47}, "threshold_shift_V": -1.09, "largest_force_left_eV_per_angstrom": 0.069, "dopants": {"Pa": {"effective_coordination_number": 5.39, "oxygen_bond_angstrom": 2.18, "share_of_its_oxygens_on_Si": 0.07, "share_of_its_oxygens_on_Hf": 0.68}, "V": {"effective_coordination_number": 3.79, "oxygen_bond_angstrom": 1.707, "share_of_its_oxygens_on_Si": 0.0, "share_of_its_oxygens_on_Hf": 0.38}}, "Si_O_Si_bridges": 47, "oxygens_on_one_Si": 2, "O_O_bonds": 0}, "structure_from_the_learned_potentials": {"cell_angstrom": [10.5, 10.5, 30.0], "elements": "Si O Si Si Si O O O O Si O O Si O O O O O Si O O Si O O Si Si O Si O Si O O O O Si O O Si O Si O O O Si Si O Si Si Si O Si O O O Si O O O O O O O O Si O O O O O Si O O Hf O Hf O O O O O O Hf O O O Hf Hf O Hf O O Hf Hf Hf O O Hf O Hf O O Hf Hf Hf O Hf O O O Hf O O Hf Hf Hf O O O O O O Hf O O Hf O O O O O O O O O O Hf O O Hf Hf O O O O O O O O O O O O Pa V O O O O O O Pa Pa O Pa O V O O O Pa Pa O", "tags": "0000100111000100000111001101100111011011100001101100001110011011110010002212121222122121222221112111211221222211221221211221112222211111121111111111111111111111111111111111", "positions_angstrom": [[8.664, 9.329, 6.305], [10.185, 8.838, 6.244], [7.684, 6.596, 6.158], [7.259, 2.282, 8.584], [8.883, 8.543, 11.171], [2.057, 10.131, 6.226], [5.978, 1.662, 7.79], [2.68, 5.339, 11.112], [4.218, 7.317, 11.969], [2.784, 2.371, 9.16], [9.453, 3.037, 5.311], [3.985, 9.291, 7.701], [4.941, 5.082, 6.331], [10.235, 0.128, 9.309], [10.035, 4.465, 7.56], [1.264, 8.725, 8.29], [8.048, 9.364, 7.825], [1.68, 3.224, 8.357], [7.469, 8.053, 8.624], [3.412, 9.7, 12.711], [3.564, 7.277, 9.468], [1.822, 9.807, 12.399], [6.226, 5.941, 5.815], [8.746, 0.332, 5.694], [5.27, 4.348, 9.241], [3.881, 6.318, 10.741], [8.416, 2.32, 7.468], [9.203, 0.81, 10.387], [4.157, 3.185, 9.404], [5.539, 1.998, 6.244], [4.389, 0.881, 5.974], [0.504, 6.159, 12.338], [10.192, 8.173, 10.287], [7.829, 1.387, 9.789], [3.386, 0.126, 7.015], [2.191, 1.954, 10.596], [0.424, 4.895, 10.003], [2.026, 5.938, 6.178], [8.799, 10.134, 11.424], [4.619, 8.927, 11.938], [6.758, 3.708, 9.17], [6.88, 1.986, 5.322], [7.811, 8.13, 5.557], [4.512, 8.522, 9.002], [0.859, 4.606, 8.474], [10.035, 1.962, 11.133], [1.04, 2.076, 11.726], [1.22, 8.806, 6.668], [1.145, 5.005, 11.458], [5.186, 5.379, 10.49], [9.922, 4.499, 5.931], [8.8, 5.603, 5.536], [1.813, 5.718, 7.779], [5.887, 7.891, 8.484], [10.442, 7.353, 13.275], [1.079, 3.601, 12.29], [5.992, 8.867, 12.757], [4.932, 5.23, 7.935], [3.539, 5.602, 5.713], [1.733, 9.624, 10.775], [1.301, 0.825, 12.748], [0.9, 5.006, 5.415], [4.735, 9.403, 10.372], [0.643, 9.305, 9.631], [7.68, 8.024, 10.23], [8.986, 7.818, 12.606], [4.967, 3.49, 6.02], [1.839, 7.519, 5.925], [0.954, 8.646, 13.15], [8.409, 1.913, 5.897], [7.998, 6.759, 7.772], [3.024, 1.074, 8.259], [6.252, 5.274, 23.163], [7.364, 3.524, 22.873], [8.361, 2.2, 18.373], [10.085, 0.021, 22.675], [0.378, 5.31, 20.87], [7.694, 1.775, 24.687], [7.71, 7.945, 17.715], [4.885, 1.771, 24.639], [10.084, 3.517, 22.671], [3.588, 0.021, 24.262], [6.727, 5.125, 15.363], [2.115, 0.02, 22.87], [7.365, 0.026, 22.873], [9.866, 7.306, 20.595], [1.0, 1.771, 23.152], [8.072, 6.678, 20.224], [1.002, 8.771, 23.155], [2.443, 8.772, 24.684], [2.443, 1.774, 24.678], [8.84, 3.521, 24.26], [1.002, 5.27, 23.153], [10.113, 3.472, 20.568], [0.807, 1.848, 21.065], [5.778, 10.294, 18.716], [6.253, 8.775, 23.161], [0.482, 10.052, 18.681], [7.04, 10.443, 20.333], [2.284, 6.9, 17.928], [4.836, 0.024, 22.679], [5.175, 7.001, 20.512], [3.093, 5.08, 18.373], [8.839, 0.023, 24.262], [7.696, 5.272, 24.689], [0.707, 2.69, 16.864], [10.137, 1.772, 24.631], [4.886, 5.273, 24.637], [2.114, 7.021, 22.871], [6.249, 1.774, 23.162], [6.15, 5.204, 21.087], [6.252, 5.286, 18.289], [3.588, 7.02, 24.263], [3.586, 3.521, 24.262], [10.308, 0.126, 20.534], [10.082, 7.02, 22.671], [4.886, 8.771, 24.634], [9.525, 1.287, 16.629], [2.443, 5.271, 24.683], [2.098, 6.129, 15.171], [3.796, 3.19, 18.989], [8.842, 7.022, 24.263], [7.696, 8.778, 24.688], [2.27, 1.614, 16.845], [8.133, 5.91, 18.433], [3.097, 0.284, 19.409], [4.835, 7.022, 22.678], [10.138, 5.269, 24.628], [4.835, 3.521, 22.679], [2.115, 3.523, 22.866], [10.138, 8.766, 24.631], [6.326, 2.67, 18.66], [0.829, 8.807, 20.977], [6.176, 8.762, 21.033], [0.077, 3.549, 15.155], [5.321, 3.537, 20.375], [10.149, 7.146, 18.56], [7.364, 7.025, 22.878], [0.581, 6.41, 16.609], [6.012, 3.902, 16.855], [3.851, 5.41, 20.155], [6.049, 1.737, 21.034], [8.212, 0.125, 18.487], [1.346, 4.529, 17.522], [8.158, 2.18, 14.148], [4.949, 7.613, 18.526], [10.414, 2.532, 18.688], [0.543, 8.457, 16.429], [8.805, 9.237, 20.564], [3.451, 8.104, 20.555], [8.591, 4.094, 19.372], [6.947, 0.164, 16.055], [6.449, 6.906, 13.729], [3.77, 5.978, 15.199], [4.461, 5.368, 13.833], [10.085, 6.69, 14.698], [4.661, 7.444, 15.346], [9.283, 5.482, 16.758], [3.826, 9.618, 17.041], [9.156, 10.061, 14.785], [2.603, 8.83, 18.921], [9.486, 9.35, 17.298], [4.131, 4.951, 16.633], [8.725, 4.378, 14.776], [4.964, 2.292, 16.293], [8.314, 0.881, 15.258], [7.862, 5.403, 13.128], [7.196, 7.964, 15.174], [8.709, 1.544, 20.457], [5.847, 8.78, 17.031], [4.141, 1.244, 17.837], [7.909, 3.232, 16.657]]}, "structure_after_r2SCAN": {"cell_angstrom": [10.5, 10.5, 30.0], "elements": "Si O Si Si Si O O O O Si O O Si O O O O O Si O O Si O O Si Si O Si O Si O O O O Si O O Si O Si O O O Si Si O Si Si Si O Si O O O Si O O O O O O O O Si O O O O O Si O O Hf O Hf O O O O O O Hf O O O Hf Hf O Hf O O Hf Hf Hf O O Hf O Hf O O Hf Hf Hf O Hf O O O Hf O O Hf Hf Hf O O O O O O Hf O O Hf O O O O O O O O O O Hf O O Hf Hf O O O O O O O O O O O O Pa V O O O O O O Pa Pa O Pa O V O O O Pa Pa O", "tags": "0000100111000100000111001101100111011011100001101100001110011011110010002212121222122121222221112111211221222211221221211221112222211111121111111111111111111111111111111111", "positions_angstrom": [[8.664, 9.329, 6.305], [10.185, 8.838, 6.244], [7.684, 6.596, 6.158], [7.259, 2.282, 8.584], [8.904, 8.602, 11.175], [2.057, 10.131, 6.226], [5.978, 1.662, 7.79], [2.698, 5.474, 11.261], [4.392, 7.386, 11.969], [2.793, 2.378, 9.152], [9.453, 3.037, 5.311], [3.985, 9.291, 7.701], [4.941, 5.082, 6.331], [10.252, 0.158, 9.292], [10.035, 4.465, 7.56], [1.264, 8.725, 8.29], [8.048, 9.364, 7.825], [1.68, 3.224, 8.357], [7.469, 8.053, 8.624], [3.486, 9.767, 12.658], [3.571, 7.297, 9.514], [1.9, 9.882, 12.348], [6.226, 5.941, 5.815], [8.746, 0.332, 5.694], [5.27, 4.353, 9.242], [3.934, 6.367, 10.801], [8.416, 2.32, 7.468], [9.233, 0.857, 10.372], [4.164, 3.188, 9.386], [5.539, 1.998, 6.244], [4.389, 0.881, 5.974], [0.432, 6.179, 12.38], [10.232, 8.22, 10.324], [7.844, 1.41, 9.789], [3.386, 0.126, 7.015], [2.218, 1.998, 10.597], [0.491, 4.932, 10.015], [2.026, 5.938, 6.178], [8.82, 10.191, 11.409], [4.718, 9.01, 11.906], [6.758, 3.714, 9.154], [6.88, 1.986, 5.322], [7.811, 8.13, 5.557], [4.512, 8.522, 9.002], [0.859, 4.606, 8.474], [10.067, 2.015, 11.105], [1.066, 2.13, 11.718], [1.22, 8.806, 6.668], [1.163, 5.067, 11.495], [5.175, 5.369, 10.495], [9.922, 4.499, 5.931], [8.8, 5.603, 5.536], [1.813, 5.718, 7.779], [5.887, 7.891, 8.484], [10.505, 7.469, 13.272], [1.115, 3.647, 12.298], [6.088, 9.036, 12.727], [4.932, 5.23, 7.935], [3.539, 5.602, 5.713], [1.787, 9.691, 10.729], [1.345, 0.876, 12.726], [0.9, 5.006, 5.415], [4.785, 9.447, 10.329], [0.666, 9.342, 9.626], [7.721, 8.048, 10.225], [9.035, 7.963, 12.652], [4.967, 3.49, 6.02], [1.839, 7.519, 5.925], [1.053, 8.706, 13.092], [8.409, 1.913, 5.897], [7.998, 6.759, 7.772], [3.024, 1.074, 8.259], [6.601, 5.812, 23.264], [7.713, 4.062, 22.973], [8.62, 2.727, 18.498], [10.434, 0.559, 22.776], [0.708, 5.832, 20.934], [8.044, 2.313, 24.787], [7.958, 8.509, 17.824], [5.235, 2.309, 24.739], [10.433, 4.055, 22.772], [3.937, 0.559, 24.362], [7.012, 5.708, 15.587], [2.465, 0.558, 22.97], [7.715, 0.564, 22.974], [10.174, 7.861, 20.726], [1.35, 2.309, 23.253], [8.393, 7.214, 20.368], [1.351, 9.309, 23.255], [2.793, 9.31, 24.785], [2.792, 2.312, 24.778], [9.189, 4.059, 24.36], [1.351, 5.808, 23.254], [10.398, 3.989, 20.688], [1.119, 2.38, 21.158], [6.134, 10.842, 18.804], [6.602, 9.313, 23.262], [0.81, 10.494, 18.746], [7.336, 10.977, 20.474], [2.496, 7.376, 18.1], [5.185, 0.562, 22.779], [5.478, 7.536, 20.629], [3.269, 5.564, 18.626], [9.188, 0.561, 24.362], [8.046, 5.81, 24.79], [0.986, 3.146, 17.009], [10.487, 2.31, 24.732], [5.236, 5.811, 24.738], [2.464, 7.559, 22.972], [6.599, 2.312, 23.263], [6.485, 5.738, 21.193], [6.543, 5.868, 18.435], [3.938, 7.558, 24.364], [3.935, 4.059, 24.362], [10.587, 0.69, 20.597], [10.432, 7.558, 22.772], [5.235, 9.309, 24.735], [9.822, 1.74, 16.75], [2.792, 5.809, 24.784], [2.285, 6.574, 15.323], [4.044, 3.698, 19.184], [9.191, 7.56, 24.363], [8.045, 9.316, 24.789], [2.585, 2.144, 17.026], [8.416, 6.464, 18.581], [3.379, 0.756, 19.566], [5.184, 7.56, 22.779], [10.487, 5.807, 24.728], [5.184, 4.059, 22.78], [2.464, 4.061, 22.967], [10.487, 9.304, 24.731], [6.597, 3.253, 18.802], [1.17, 9.359, 21.029], [6.489, 9.282, 21.126], [0.339, 4.023, 15.316], [5.581, 4.092, 20.566], [10.376, 7.688, 18.643], [7.713, 7.563, 22.979], [0.798, 6.846, 16.779], [6.26, 4.453, 17.041], [4.173, 5.906, 20.335], [6.351, 2.259, 21.136], [8.627, 0.656, 18.705], [1.559, 4.987, 17.712], [8.481, 2.638, 14.242], [5.19, 8.176, 18.646], [10.67, 2.958, 18.824], [0.687, 8.861, 16.454], [9.126, 9.76, 20.746], [3.726, 8.559, 20.695], [8.903, 4.615, 19.449], [7.251, 0.657, 16.249], [6.61, 7.221, 13.93], [3.951, 6.439, 15.442], [4.679, 5.773, 14.112], [10.234, 6.911, 14.753], [4.829, 7.911, 15.548], [9.525, 5.9, 16.919], [4.108, 10.203, 17.241], [9.4, 10.537, 14.917], [2.861, 9.328, 19.094], [9.759, 9.839, 17.424], [4.342, 5.47, 16.893], [8.981, 4.794, 14.921], [5.217, 2.851, 16.492], [8.595, 1.374, 15.394], [7.975, 5.709, 13.299], [7.298, 8.479, 15.271], [8.988, 2.117, 20.628], [6.078, 9.287, 17.116], [4.446, 1.788, 18.055], [8.112, 3.63, 16.712]]}, "run_times": ["melt and quench of 2 cells with the learned potential PET-MAD, 64 runs (172 atoms): 1,989 to 6,439 s each on 4 vCPUs (AMD EPYC, Intel Xeon).", "r²SCAN relaxation, 128 runs (172 atoms): 423 to 2,079 s each on 16 vCPUs (AMD EPYC, Intel Xeon).", "HSE06 single point, 4 runs (172 atoms): 623 to 1,666 s each on 16 vCPUs (AMD EPYC, Intel Xeon)."]}